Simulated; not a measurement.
{"fragment": "CH2CC", "formula": "C3H2", "face": "Ni₂Al₃(10-11)", "about": "Part of a network of reactions for the thermal atomic layer deposition of Ni2Al3 on itself. The slab was cut from the crystal at rev-vdW-DF2's lattice (a = 4.023, c = 4.895 Å), and is 8.5 Å thick, with its lowest 56% of atoms held and Al outermost. In rev-vdW-DF2 it had the lowest surface energy of 27 endings of 9 low-index faces that aren't polar, each in its smallest cell, at chemical potentials midway between those of the film's equilibria with its two neighbouring solids. In rev-vdW-DF2's tests of this slab with Cl, CO and an adatom, a finer k-mesh than the energies' moved an energy of adsorption by up to 0.01 eV (0.9%), a wider cell (where the site was the same) by 0.01 eV (0.9%), and more held layers by 0.04 eV (2.9%), where the percentages are of those energies' mean size.", "method": "Plane-wave PAW DFT. rev-vdW-DF2 made the structures and vibrations, from starts that learned potentials proposed, and r²SCAN+rVV10, optB88-vdW and RPBE are single points on those structures. optB88-vdW is close kin to rev-vdW-DF2, so their agreement shows little, and RPBE has no dispersion, so it binds large fragments too weakly. A star marks what is adsorbed. Each fragment is alone in its cell on a clean face, where a film that grows is crowded and rough. Energies are electronic, with no zero-point energy unless they say so. The slab is Al60Ni30, with its lowest 50 atoms held, in a cell of 1.21 nm² by 25 Å, with a dipole correction. Its k-mesh is 2×2 shifted for structures and 3×3 for energies, which are extrapolated from a Gaussian smearing of 0.2 eV. Each energy had a search for lower electronic states. rev-vdW-DF2's also tested for a magnet, and the other methods have spin only where it found one. Free molecules and solids were relaxed in rev-vdW-DF2 too, in cells and meshes of their own, and each method has one cutoff for them and the slab. Atoms count as bonded within 1.22 times the sum of their covalent radii plus 0.1 Å, and hollows of different stacking aren't told apart. Wavenumbers are with the slab held still, so by the reduced mass the stretch of a bond to one of its atoms is too low, by up to about half where that atom is much the lighter.", "search": "The learned potential PET-MAD relaxed 112 starts, which were made by docking it at random sites. It then tried 64 changes to the lowest. Another learned potential relaxed 144 more starts. DFT relaxed 5 of the proposed structures.", "known_errors": ["Against 9 binding energies of H, O and small molecules on Ru, Rh and Ir, derived from measurements, the mean absolute error was 0.33 eV (29% of the mean size) in rev-vdW-DF2, 0.49 (43%) in r²SCAN+rVV10, 0.33 (29%) in optB88-vdW and 0.29 (25%) in RPBE. In rev-vdW-DF2, all of them were too strong. RPBE's error is mostly that of NH₃ and two alkanes, which it binds too weakly or not at all. In rev-vdW-DF2, 7 differences between them of over 0.2 eV (0.61 on average) were 25% off, and 100% had the right sign. So rev-vdW-DF2 missed our pass mark (0.2 eV and 25%, with differences under 50% off and 85% right in sign). Trends between faces are barely tested. No measured case had a halogen, a precursor or a large ligand, or was on Mo or a compound.", "A random 75 early fragments were searched again, about three times as hard and from another seed. In rev-vdW-DF2 that found a state over 0.1 eV lower (3% of a mean formation energy) in 6 of them, by at most 0.8 eV. The larger ones among them had had about 50 to 65 starts on PET-MAD, where later ones have 112."], "formation_energy_eV": {"reaction": "3 CH4(g) → CH2CC* + 5 H2(g)", "rev-vdW-DF2": 3.45, "r²SCAN+rVV10": 3.78, "optB88-vdW": 3.32, "RPBE": 4.31, "range": "0.99 eV, 27% of their mean size (0.46 eV without RPBE)", "signs": "agree"}, "in_rev-vdW-DF2": {"bonded": "C to 3 Al; C to 2 Al; C to 1 Al", "bonds_to_the_slab_Å": {"C1–Al(s)": [1.94, 1.99, 2.51], "C2–Al(s)": [2.02, 2.25], "C3–Al(s)": [2.08]}, "own_bonds_Å": {"C1–C2": 1.38, "C2–C3": 1.44, "C3–H4": 1.1, "C3–H5": 1.1}, "bader_charge_e": -2.73, "bader_charges_e": {"C1": -1.53, "C2": -0.73, "C3": -0.5, "H4": 0.01, "H5": 0.02}, "work_function_eV": {"clean": 3.87, "with_it": 4.03}, "largest_move_of_a_slab_atom_Å": 0.43, "poses_and_their_eV_above_it_on_the_structures_mesh": [["C to 3 Al; C to 2 Al; C to 1 Al", 0.0], ["C to 4 Al; C to 2 Al; C to 1 Al", 0.08], ["C to 4 Al; C to 1 Al", 0.13], ["C to 3 Al; C to 1 Al (×2)", 0.4], ["C to 3 Al and 1 Ni; C to 2 Al; C to 1 Al", 0.46]], "structure_Å": "C1 0.00 0.00 1.05; C2 -0.41 1.21 1.59; C3 0.47 2.16 2.21; H4 0.05 3.10 2.58; H5 1.29 1.75 2.83; Al(s) 1.64 -0.57 0.08; Al(s) -1.79 1.51 0.14; Al(s) -1.04 -1.23 -0.02; Al(s) 1.01 2.27 0.20"}, "run_times": ["a search for a fragment's poses with the learned potential PET-MAD (95 atoms): 458 s on 16 vCPUs (Intel Xeon).", "relaxations with a learned potential, and not DFT (95 atoms): 19 s on one shared H100.", "rev-vdW-DF2 relaxation of a slab, 6 runs (90 to 95 atoms): 31 to 167 s each on 16 vCPUs (AMD EPYC, Intel Xeon).", "rev-vdW-DF2 single point on a slab, with a search for lower electronic states, 4 runs (90 to 95 atoms): 43 to 650 s each on 16 vCPUs (AMD EPYC, Intel Xeon).", "r²SCAN+rVV10 single point on a slab, with a search for lower electronic states, 2 runs (90 to 95 atoms): 135 to 231 s each on 16 vCPUs (AMD EPYC).", "optB88-vdW single point on a slab, with a search for lower electronic states, 2 runs (90 to 95 atoms): 32 to 64 s each on 16 vCPUs (AMD EPYC, Intel Xeon).", "RPBE single point on a slab, with a search for lower electronic states, 2 runs (90 to 95 atoms): 42 to 124 s each on 16 vCPUs (AMD EPYC, Intel Xeon).", "rev-vdW-DF2 force constants of an adsorbate by finite differences in the DFT code (95 atoms): 852 s on 16 vCPUs (Intel Xeon)."]}